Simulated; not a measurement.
{"formula": "TlBr", "space_group": "Pm-3m", "property": "the elastic constants, and the bulk, shear and Young's moduli", "method": {"name": "small strains, starting from the crystal as relaxed in PBEsol", "program": "our DFT code", "run_in": "PBEsol", "as_run": ["Our DFT code strained the relaxed crystal, in PBEsol."], "in_general": "The cell is strained slightly along each independent direction, its atoms are relaxed, and the elastic constants are read from the stresses, in the ground state's own method and magnetic order. The moduli are Hill's means for a dense polycrystal at 0 K. They say how a perfect crystal gives at first, and nothing of when it yields or breaks. Our DFT code, VASP or ABINIT gives the forces and stresses, and our own scripts fit the constants to them. Outside our DFT code they also relax the atoms, and they correct VASP's stress for its cutoff."}, "notes": ["Our DFT code strained the relaxed crystal, in PBEsol."], "structure": {"cell": {"a": 3.914}, "sites": [["Tl", "1a", 0, 0, 0], ["Br", "1b", 0.5, 0.5, 0.5]], "relaxed_in": "PBEsol", "starting_structure": "a measured one from the Crystallography Open Database"}, "values": {"bulk_modulus_in_GPa": 27, "shear_modulus_in_GPa": 11, "Young's_modulus_in_GPa": 29}, "notes_on_the_results": {"notes": ["Elastic constants in GPa (atoms relaxed under strains of about 1%): C₁₁ = 43.5, C₁₂ = 18.8, C₄₄ = 10.3.", "A polycrystal, by Hill's mean: bulk modulus 27.0 GPa, shear modulus 11.1 GPa, Young's modulus 29.2 GPa, Poisson's ratio 0.32."]}, "run_times": {"this_calculation": ["Our DFT code, PBEsol relaxation in a fixed cell for the elastic constants, 2 runs (2 atoms, 500 k-points, 1 step): 2 s each on 4 vCPUs (Intel Xeon)."]}}